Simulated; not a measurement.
{"formula": "C10H6N2O6Re2", "space_group": "P2_1/m", "property": "orbital make-up of the electronic states", "method": {"name": "r²SCAN+rVV10, with Löwdin's projections of the states", "program": "our DFT code", "known_error": "In our tests on 61 crystals, our DFT code and VASP agreed within 0.05 eV on a centre and 1 point on a share nine times in ten, but another choice of orbitals often changes a share by 10 to 60% of itself, and typically moves a centre by 0.1 eV, or by 0.3 for an early metal's d and 0.7 for a metal's p."}, "notes": ["Our DFT code projects the states on free atoms' orbitals, made orthogonal by Löwdin's method, and our own script averages over energy, so counts and shares are approximate.", "A shell's centre is the mean energy of the middle 80% of its filled states, over all its element's atoms, and its marks are the means around their 10% and 90% points. Its count includes its share of the bonds, so a formally empty shell has one too.", "What a shell has below the lowest energy that is counted, as in the 2s bands of N, O and F, is left out, so its count can be short.", "Energies are from the valence-band top, and states are counted down to −12 eV. A shell may have gaps between its marks, so its centre is a mean and needn't be a level. Weight in a distant band can pull a mark far out, and the centre too.", "The shares of the highest filled and the lowest empty state are means over any states that are degenerate with them. Those within 0.3 eV can differ, since a flatter band nearby can outweigh that state.", "The rest of the states lies in shells that aren't named, such as most elements' outer s, or in no orbital, as between the atoms. Most metals' empty p shells aren't projected on, so their neighbours' counts and shares take in part of that weight.", "These states are calculated without spin–orbit coupling, which would split Re 5d.", "The remaining notes are on the crystal's structure and ground state.", "In a crystal of molecules, the gap in r²SCAN+rVV10 was typically 35 to 45% narrower than by G₀W₀ in our tests."], "structure": {"cell": {"a": 5.475, "b": 15.452, "c": 7.844, "beta": 100.26}, "sites": [["Re", "4f", 0.1466, 0.1592, 0.2596], ["C", "4f", 0.0169, 0.1317, 0.4646], ["C", "4f", 0.0811, 0.5824, 0.876], ["C", "4f", 0.3829, 0.0656, 0.3024], ["C", "4f", 0.369, 0.1634, 0.9092], ["C", "4f", 0.4651, 0.2055, 0.7786], ["O", "4f", 0.0624, 0.6159, 0.4119], ["O", "4f", 0.2252, 0.5403, 0.9653], ["O", "4f", 0.5222, 0.009, 0.3234], ["N", "4f", 0.2881, 0.2065, 0.0346], ["H", "2e", 0.3507, 0.25, 0.3655], ["H", "2e", 0.9226, 0.25, 0.2027], ["H", "4f", 0.3574, 0.0938, 0.9161], ["H", "4f", 0.4657, 0.6677, 0.3188]], "relaxed_in": "r²SCAN+rVV10", "starting_structure": "a measured one from the Crystallography Open Database"}, "values": {"filled_shells": {"Re 5d": {"electrons_per_atom": 5.9, "centre_eV": -2.15, "lower_mark_eV": -7.0, "upper_mark_eV": -0.1}, "C 2p": {"electrons_per_atom": 2.3, "centre_eV": -5.4, "lower_mark_eV": -8.2, "upper_mark_eV": -2.3}, "O 2p": {"electrons_per_atom": 4.4, "centre_eV": -5.71, "lower_mark_eV": -8.5, "upper_mark_eV": -2.3}, "N 2p": {"electrons_per_atom": 2.9, "centre_eV": -5.25, "lower_mark_eV": -8.6, "upper_mark_eV": -2.8}, "H 1s": {"electrons_per_atom": 0.8, "centre_eV": -4.61, "lower_mark_eV": -8.2, "upper_mark_eV": -2.4}}, "shares_within_0.3_eV_of_the_valence_band_top_percent": {"Re 5d": 60, "O 2p": 24, "C 2p": 14, "the rest": 2}, "shares_within_0.3_eV_of_the_conduction_band_bottom_percent": {"C 2p": 48, "N 2p": 37, "Re 5d": 5, "O 2p": 5, "the rest": 5}, "shares_of_the_highest_filled_state_percent": {"Re 5d": 62, "O 2p": 23, "C 2p": 13, "the rest": 2}, "shares_of_the_lowest_empty_state_percent": {"C 2p": 48, "N 2p": 35, "O 2p": 6, "Re 5d": 5, "the rest": 6}}, "ground_state": {"method": "r²SCAN+rVV10", "program": "our DFT code", "energy_above_hull_meV_per_atom": 320, "magnetic_order": "none"}, "notes_on_the_results": {"notes": ["The remaining notes are on the crystal's structure and ground state.", "Its volume ends 7% smaller than in the measured structure from which it began. The calculation leaves out thermal and zero-point expansion."]}, "run_times": {"this_property": ["Our DFT code, r²SCAN+rVV10 single point with density of states (52 atoms, 60 k-points, 308-point k-mesh for the density of states): 76 s on 16 vCPUs (AMD EPYC)."]}}